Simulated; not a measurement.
{"step": "SiH3CH3* → CH3* + SiH3*", "face": "W(110)", "about": "Part of a network of reactions for the thermal atomic layer deposition of W on itself. The slab was cut from the crystal at rev-vdW-DF2's lattice (a = 3.172 Å), and is 6.7 Å thick, with its lowest 50% of atoms held. In rev-vdW-DF2's tests of this slab with Cl, CO and an adatom, a finer k-mesh than the energies' moved an energy of adsorption by up to 0.04 eV (2.1%), a wider cell (where the site was the same) by 0.010 eV (0.5%), and more held layers by 0.02 eV (0.8%), where the percentages are of those energies' mean size.", "method": "Plane-wave PAW DFT in our DFT code. rev-vdW-DF2 made the structures and vibrations, from starts that learned potentials proposed, and r²SCAN+rVV10, optB88-vdW and RPBE are single points on those structures. optB88-vdW is close kin to rev-vdW-DF2, so their agreement shows little, and RPBE has no dispersion, so it binds large fragments too weakly. A star marks what is adsorbed. Each fragment is alone in its cell on a clean face, where a film that grows is crowded and rough. Energies are electronic, with no zero-point energy unless they say so. The slab is W64, with its lowest 32 atoms held, in a cell of 1.14 nm² by 25 Å, with a dipole correction. Its k-mesh is 3×3 for structures and 3×3 for energies, which are extrapolated from a Gaussian smearing of 0.2 eV. Each energy had a search for lower electronic states. rev-vdW-DF2's also tested for a magnet, and the other methods have spin only where it found one. Wavenumbers are with the slab held still, so by the reduced mass the stretch of a bond to one of its atoms is too low, by up to about half where that atom is much the lighter. Reactants and products are each at their lowest found, and apart, from runs that aren't among those timed here. For a metal complex that any cycle doses, a whole silane, H2, O2, O3 and N2O, that is only among the forms in which it lands from the gas. Free molecules and solids were relaxed in rev-vdW-DF2 too, in cells and meshes of their own, and each method has one cutoff for them and the slab. Atoms count as bonded within 1.22 times the sum of their covalent radii plus 0.1 Å, and hollows of different stacking aren't told apart.", "search": "The learned potential PET-MAD began 18 scans and 40 guesses with the bonds half made, and refined the lowest, which it also tried at 24 other places. Another learned potential climbed from 32 copies of the lowest tops. DFT tried 2 of the lowest paths, and a lower one may exist. Moves between sites and conformers are taken to be faster than the step. One calculator jumped between all these structures, which is the likely cause of any warning on its trajectory's energy.", "known_errors": ["Against 15 barriers of small molecules on Ru, Rh, Ir and NiAl, derived from measurements (three are those of functionals that match molecular beams, one of them RPBE), the mean absolute error was 0.41 eV (46% of the mean size) in rev-vdW-DF2, 0.50 (55%) in r²SCAN+rVV10, 0.35 (39%) in optB88-vdW and 0.16 (18%) in RPBE. On average rev-vdW-DF2 put the 7 from the gas 0.56 eV (77%) too low, the 5 splittings on the surface 0.29 eV (31%) too low and the 3 recombinations 0.28 eV (22%) too high. In rev-vdW-DF2, 29 differences between them of over 0.2 eV (0.87 on average) were 58% off, and 86% had the right sign. So rev-vdW-DF2 missed our pass mark (0.2 eV and 25%, with differences under 50% off and 85% right in sign). RPBE met it. Trends between faces are barely tested. No measured case had a halogen, a precursor or a large ligand, or was on Mo or a silicide.", "A random 162 steps were searched again on PET-MAD alone, about three times as hard and from another seed. In rev-vdW-DF2 its top was over 0.1 eV lower (about 14% of a typical barrier) in 24, and that much higher in 11. Only 10 of the lower ones were converged saddles that lead to the products, and those were at most 0.5 eV lower.", "As a test of the program alone, VASP made r²SCAN+rVV10 single points on the same structures for 1099 steps of smaller fragments without spin. Its barriers differed from our DFT code's by a mean 0.004 eV (0.6% of their mean size), and by at most 0.03."], "outcome": "The top is a saddle that was converged on DFT's forces, with a negative curvature along its mode. DFT relaxations from its two sides gave the structures before and after it. Those could stop at 0.05 eV/Å, so either may be a shelf and no true minimum.", "top_above_the_reactants_eV": {"rev-vdW-DF2": 1.06, "r²SCAN+rVV10": 1.14, "optB88-vdW": 1.06, "RPBE": 1.21, "range": "0.15 eV, 13% of their mean size (0.08 eV without RPBE)"}, "top_above_the_free_molecule_eV": {"rev-vdW-DF2": -1.78, "r²SCAN+rVV10": -2.18, "optB88-vdW": -1.56, "RPBE": -0.94, "range": "1.24 eV, 77% of their mean size (0.62 eV without RPBE)", "signs": "agree"}, "reaction_energy_eV": {"rev-vdW-DF2": 0.02, "r²SCAN+rVV10": -0.04, "optB88-vdW": 0.08, "RPBE": 0.28, "range": "0.32 eV, 305% of their mean size (0.12 eV without RPBE)", "signs": "differ"}, "rates": {"about": "By transition-state theory, at kT/h over the highest in free energy of the top and the two sides, with no tunnelling, diffusion or count of equivalent paths. Where two fragments meet, a constant is per site, and is to be multiplied by both coverages. The adsorbate's atoms vibrate harmonically on a rigid slab, with imaginary modes and those under 50 cm⁻¹ raised to that, which understates the entropy of what is loosely bound.", "°C": [200, 300, 400], "forward": {"rev-vdW-DF2_zero_point_change_to_the_top_eV": -0.03, "rev-vdW-DF2_prefactor_over_the_top_at_300_°C_per_s": "3.7e+12", "log10_rate_constant_per_s": {"rev-vdW-DF2": [1.5, 3.5, 4.9], "r²SCAN+rVV10": [0.7, 2.8, 4.3], "optB88-vdW": [1.6, 3.6, 4.9], "RPBE": [-0.1, 2.2, 3.7], "range": [1.7, 1.4, 1.2], "range_without_RPBE": [0.9, 0.8, 0.6]}}, "backward": {"rev-vdW-DF2_zero_point_change_to_the_top_eV": 0.03, "rev-vdW-DF2_prefactor_over_the_top_at_300_°C_per_s": "2.3e+13", "log10_rate_constant_per_s": {"rev-vdW-DF2": [1.9, 3.9, 5.4], "r²SCAN+rVV10": [0.4, 2.7, 4.3], "optB88-vdW": [2.6, 4.5, 5.9], "RPBE": [3.0, 4.8, 6.1], "range": [2.6, 2.1, 1.8], "range_without_RPBE": [2.2, 1.8, 1.6]}}, "from_the_gas": {"about": "Of an ideal gas that is trapped at every collision, and then either leaves or takes this step, on 15 sites a nm².", "collisions_per_site_and_s_at_10_Pa": [12000.0, 11000.0, 10000.0], "log10_chance_per_collision": {"rev-vdW-DF2": [0.0, 0.0, 0.0], "r²SCAN+rVV10": [0.0, 0.0, 0.0], "optB88-vdW": [0.0, 0.0, 0.0], "RPBE": [0.0, 0.0, 0.0], "range": [0.0, 0.0, 0.0], "range_without_RPBE": [0.0, 0.0, 0.0]}}}, "in_rev-vdW-DF2": {"apart": {"SiH3CH3*": "Si to 3 W; H to 1 W (×3)", "CH3*": "C to 3 W", "SiH3*": "Si to 3 W; H to 1 W (×2)"}, "along_the_path": {"before": {"eV_against_the_top_on_the_structures_mesh": -0.45, "parting_C1–Si5_Å": 1.91, "bonded": "Si to 3 W; H to 1 W (×2)"}, "top": {"eV_against_the_top_on_the_structures_mesh": 0.0, "parting_C1–Si5_Å": 2.41, "bonded": "C to 1 W; Si to 4 W; H to 1 W (×2)"}, "after": {"eV_against_the_top_on_the_structures_mesh": -0.97, "parting_C1–Si5_Å": 4.19, "bonded": "C to 3 W; Si to 3 W; H to 1 W (×2)"}}, "at_the_top": {"bonds_to_the_slab_Å": {"C1–W(s)": [2.35], "Si5–W(s)": [2.48, 2.48, 2.71, 3.08], "H6–W(s)": [1.81], "H8–W(s)": [1.81]}, "own_bonds_Å": {"C1–H2": 1.1, "C1–H3": 1.1, "C1–H4": 1.1, "C1–Si5": 2.41, "Si5–H6": 1.77, "Si5–H7": 1.49, "Si5–H8": 1.77}, "bader_charge_e": -0.77, "bader_charges_e": {"C1": -0.47, "H2": 0.01, "H3": 0.01, "H4": 0.02, "Si5": 1.23, "H6": -0.48, "H7": -0.62, "H8": -0.48}, "work_function_eV": {"clean": 5.02, "with_it": 4.7}, "d_band_centre_of_the_bonded_atoms_when_clean_eV": 0.0, "largest_move_of_a_slab_atom_Å": 0.16, "wavenumbers_cm-1": "274i 118 124 204 236 334 342 361 399 486 663 672 689 908 977 1163 1376 1391 1637 1650 2172 2887 2945 2997", "structure_Å": "C1 0.00 0.00 2.50; H2 -0.73 -0.58 3.08; H3 0.32 0.88 3.07; H4 0.90 -0.64 2.44; Si5 -1.91 1.35 1.90; H6 -2.98 -0.07 1.84; H7 -2.13 1.50 3.36; H8 -0.93 2.83 1.84; W(s) -0.21 0.15 0.16; W(s) -1.14 2.80 0.04; W(s) -3.91 2.76 0.03; W(s) -3.02 0.13 0.04"}}, "doubts": ["Some of these results are doubtful; see the notes after them."], "notes_on_the_results": {"doubts": ["On PET-MAD the molecule broke as it landed in 26 of 40 tries, so it probably also has a faster way to split than this one."]}, "run_times": ["a search for a fragment's poses with the learned potential PET-MAD (72 atoms): 284 s on 16 vCPUs (Intel Xeon).", "a search for a step's saddles with the learned potential PET-MAD (72 atoms): 1,459 s on 16 vCPUs (AMD EPYC).", "rev-vdW-DF2 search for a saddle and its ends in our DFT code, with the learned potential PET-MAD choosing the steps (72 atoms): 4,018 s on 16 vCPUs (Intel Xeon).", "rev-vdW-DF2 relaxation of a slab in our DFT code (64 atoms): 78 s on 16 vCPUs (Intel Xeon).", "rev-vdW-DF2 single point on a slab in our DFT code, with a search for lower electronic states, 3 runs (64 to 72 atoms): 122 to 416 s each on 16 vCPUs (AMD EPYC, Intel Xeon).", "r²SCAN+rVV10 single point on a slab in our DFT code, with a search for lower electronic states, 2 runs (64 to 72 atoms): 151 to 186 s each on 16 vCPUs (AMD EPYC).", "optB88-vdW single point on a slab in our DFT code, with a search for lower electronic states, 2 runs (64 to 72 atoms): 45 to 195 s each on 16 vCPUs (AMD EPYC, Intel Xeon).", "RPBE single point on a slab in our DFT code, with a search for lower electronic states, 2 runs (64 to 72 atoms): 29 to 160 s each on 16 vCPUs (AMD EPYC, Intel Xeon).", "searches for saddles and their ends with a learned potential, and not DFT (72 atoms): 37 s on one shared H100.", "rev-vdW-DF2 force constants of an adsorbate by finite differences in our DFT code, 2 runs (72 atoms): 791 to 987 s each on 16 vCPUs (Intel Xeon)."]}